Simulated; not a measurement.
{"material": "amorphous SiO₂/largely crystalline HfO₂ with an oxide layer of 75% Tl and 25% Lu", "family": "dipole layers between amorphous silica and largely crystalline hafnia", "design": {"dopant": "Tl", "codopant": "Lu", "share": 25}, "added_cations_1e14_per_cm2": {"Lu": 1.81, "Tl": 5.44}, "method": "Learned potentials made this structure. NEP89 quenched the two films, and PET-MAD relaxed them, and then, with every mass set to 25 u, melted the middle of the stack at 5000 K, held it at 3200 K for 4.5 ps, cooled it to 1400 K in 9 ps and then to 100 K, and relaxed it. r²SCAN at 500 eV (PAW, Γ point, dipole correction) then relaxed it for up to 12 steps, towards 0.12 eV/Å. Atoms tagged 0 stayed where the potentials put them, and those tagged 2 moved as one body. The undoped stacks' and crystalline oxides' values were calculated beforehand in the DFT code, with the same PAW files. A threshold shift is the vacuum step of a blank, which is the same stack with a layer of HfO₂, less this stack's.", "check_against_measurements": "This method missed its check: for six elements, differences between mean shifts were 0.32 V off, where 0.25 was allowed and predicting no change gives 0.44. That supports a large change's direction, and not its size. The other quantities are unchecked. No measured shift was compared for Lu. No measured shift was compared for Tl.", "limits": "There is no silicon channel, gate metal or fixed charge, and the layer was put at the interface by hand. The potentials have no explicit long-range electrostatics. PET-MAD's energies favour large dipoles more than r²SCAN's do, so it probably exaggerates differences between layers. The slab's free faces can set its gap. The melt's height is fixed by an assumed volume for each oxide, which the added thickness mostly repeats.", "note": "This is one small glass. Its step scatters from glass to glass by 0.6 to 1.2 V, depending on the layer, so only the mean of many is a prediction. A state's shares are as the DFT code divides it among the atoms, and another division would give other shares.", "zero_of_the_shifts": "The blank only adds HfO₂ to HfO₂, which should shift nothing, yet its vacuum step lies 0.26 ± 0.05 V from that of the stack with no layer, for an unknown cause. So the zero of these shifts is unsure by about that much, and those from the blank were mostly more negative than the measured ones.", "threshold_shift_of_all_cells_V": {"mean": -0.872, "standard_error": 0.071, "cells": 125, "mean_from_the_stack_with_no_layer": -0.607}, "r2SCAN": {"vacuum_step_hafnia_less_silica_eV": -0.983, "slab_gap_eV": 3.877, "highest_filled_state_shares": {"O": 0.67, "Si": 0.02, "Hf": 0.01, "Lu": 0.02, "Tl": 0.27}, "lowest_empty_state_shares": {"O": 0.36, "Si": 0.0, "Hf": 0.2, "Lu": 0.0, "Tl": 0.44}, "threshold_shift_V": -0.661, "largest_force_left_eV_per_angstrom": 0.165, "dopants": {"Lu": {"effective_coordination_number": 5.15, "oxygen_bond_angstrom": 2.197, "share_of_its_oxygens_on_Si": 0.45, "share_of_its_oxygens_on_Hf": 0.73}, "Tl": {"effective_coordination_number": 3.97, "oxygen_bond_angstrom": 2.735, "share_of_its_oxygens_on_Si": 0.58, "share_of_its_oxygens_on_Hf": 0.54}}, "Si_O_Si_bridges": 43, "oxygens_on_one_Si": 10, "O_O_bonds": 0}, "structure_from_the_learned_potentials": {"cell_angstrom": [10.5, 10.5, 29.0], "elements": "O O O O O O Si Si Si O O O Si O Si Si Si Si O O O O O Si O O O Si O O Si O O O Si O O O Si O O Si O O O O O Si Si O Si O O O O O Si O O Si O Si O Si Si Si O O Si O O O O Hf Hf O Hf Hf O O Hf O O O Hf O O O O O O O Hf O Hf O O O O O Hf Hf O O O Hf Hf Hf O Hf O Hf O O O Hf O Hf O O O O O Hf O O O O O Hf O O Hf O Hf O O O Hf O O Hf Hf O Lu O Tl O Tl Lu Tl Tl O Tl O O Tl O", "tags": "11001100000011010001100001110101101101101100000100001011100001010101011112222112122221212122212121222122211211112112121221211112221211111111221211111111111111", "positions_angstrom": [[10.364, 4.751, 12.222], [3.512, 5.481, 10.725], [2.245, 6.961, 5.861], [9.739, 0.756, 5.074], [0.85, 1.606, 10.97], [7.23, 10.233, 9.976], [4.377, 3.445, 6.642], [8.325, 4.834, 6.422], [2.793, 5.748, 6.789], [3.972, 4.904, 6.01], [1.731, 2.239, 8.712], [9.006, 8.667, 5.402], [4.804, 8.233, 14.018], [4.11, 8.973, 12.715], [6.05, 4.673, 8.65], [7.964, 0.226, 11.393], [5.438, 9.182, 6.478], [8.047, 7.608, 6.199], [8.058, 1.578, 6.845], [3.052, 2.939, 11.067], [3.708, 7.978, 10.262], [2.16, 9.079, 7.611], [0.265, 2.458, 6.651], [9.608, 6.411, 8.433], [4.755, 3.789, 8.202], [6.694, 3.848, 9.856], [2.08, 9.89, 11.512], [0.632, 0.017, 10.951], [3.973, 8.956, 5.803], [9.136, 3.413, 10.306], [6.451, 1.424, 6.723], [7.31, 9.932, 12.598], [2.453, 4.726, 13.021], [10.213, 9.863, 7.281], [10.14, 4.624, 10.672], [1.057, 4.23, 10.038], [1.187, 9.284, 5.204], [5.549, 6.122, 9.23], [1.73, 4.462, 14.445], [9.506, 5.06, 7.535], [9.542, 6.008, 9.989], [3.54, 4.301, 11.861], [5.422, 9.258, 8.121], [1.712, 4.614, 7.261], [3.032, 2.526, 6.528], [6.487, 8.022, 6.072], [5.645, 2.652, 6.01], [3.982, 6.52, 9.592], [9.346, 2.083, 5.985], [3.34, 6.514, 8.102], [2.411, 8.58, 6.076], [6.914, 4.845, 7.269], [1.636, 2.888, 14.906], [8.411, 7.38, 7.808], [0.496, 9.612, 9.644], [9.592, 10.425, 11.527], [1.701, 2.751, 10.223], [0.404, 7.352, 8.205], [8.251, 6.157, 5.485], [1.647, 2.975, 7.283], [6.047, 0.08, 5.919], [3.6, 9.305, 11.198], [5.942, 1.275, 8.255], [7.687, 3.37, 11.042], [10.173, 9.781, 5.66], [5.784, 10.432, 9.213], [8.738, 3.546, 5.501], [4.594, 10.388, 10.394], [0.667, 8.96, 8.225], [7.501, 1.811, 11.502], [4.932, 3.931, 12.511], [5.878, 7.138, 13.512], [5.683, 4.476, 20.257], [2.04, 4.614, 22.394], [9.037, 4.608, 22.4], [0.288, 0.472, 22.102], [0.293, 7.197, 23.495], [7.308, 5.491, 19.526], [5.371, 9.608, 20.188], [7.291, 5.723, 22.115], [2.041, 3.026, 16.862], [7.291, 0.474, 22.109], [5.542, 6.054, 23.926], [0.272, 3.194, 21.911], [3.789, 1.944, 23.495], [3.681, 3.816, 17.664], [2.038, 0.804, 23.912], [7.747, 4.61, 17.849], [5.537, 3.242, 23.879], [1.925, 4.33, 20.199], [2.048, 8.497, 23.858], [3.807, 8.446, 21.906], [0.284, 1.946, 23.494], [8.894, 7.107, 12.929], [3.798, 7.2, 23.494], [8.546, 6.442, 15.607], [9.044, 8.495, 23.872], [7.225, 9.189, 17.762], [2.044, 6.058, 23.918], [2.031, 3.244, 23.861], [5.543, 9.859, 22.39], [0.384, 8.839, 19.724], [9.04, 0.799, 23.92], [3.792, 0.474, 22.1], [5.548, 8.496, 23.87], [3.488, 0.316, 18.677], [7.212, 8.815, 19.779], [5.543, 4.608, 22.402], [4.79, 0.283, 17.234], [9.224, 4.725, 16.533], [3.705, 5.968, 19.068], [5.379, 8.925, 16.784], [5.534, 0.799, 23.918], [0.39, 3.826, 17.703], [10.239, 6.264, 17.578], [7.287, 1.946, 23.502], [2.086, 9.809, 20.135], [9.039, 9.858, 22.393], [9.146, 4.824, 20.227], [9.046, 6.052, 23.924], [3.797, 3.195, 21.913], [10.356, 9.008, 17.857], [3.795, 5.721, 22.11], [4.071, 7.703, 19.908], [5.781, 9.321, 14.831], [4.062, 1.89, 19.597], [5.831, 6.972, 16.999], [9.03, 3.242, 23.877], [7.285, 3.192, 21.917], [2.041, 9.863, 22.386], [9.034, 9.703, 20.28], [0.289, 5.72, 22.109], [3.861, 3.83, 19.689], [0.291, 5.199, 14.702], [0.391, 5.37, 19.315], [1.254, 7.084, 19.741], [8.492, 3.817, 14.968], [8.397, 7.245, 19.157], [8.891, 7.849, 17.126], [5.983, 7.122, 19.919], [0.287, 8.445, 21.909], [7.295, 7.199, 23.501], [9.01, 5.248, 13.557], [7.297, 8.444, 21.912], [3.966, 6.064, 16.964], [8.895, 9.143, 15.563], [7.209, 7.336, 11.003], [3.765, 8.561, 18.148], [1.026, 7.819, 14.684], [7.717, 8.412, 13.998], [8.719, 0.774, 16.554], [5.153, 1.476, 13.185], [3.829, 7.816, 15.26], [5.751, 4.788, 14.581], [2.039, 1.242, 17.664], [7.662, 4.413, 12.26], [10.017, 1.99, 19.794], [2.606, 5.048, 15.684]]}, "structure_after_r2SCAN": {"cell_angstrom": [10.5, 10.5, 29.0], "elements": "O O O O O O Si Si Si O O O Si O Si Si Si Si O O O O O Si O O O Si O O Si O O O Si O O O Si O O Si O O O O O Si Si O Si O O O O O Si O O Si O Si O Si Si Si O O Si O O O O Hf Hf O Hf Hf O O Hf O O O Hf O O O O O O O Hf O Hf O O O O O Hf Hf O O O Hf Hf Hf O Hf O Hf O O O Hf O Hf O O O O O Hf O O O O O Hf O O Hf O Hf O O O Hf O O Hf Hf O Lu O Tl O Tl Lu Tl Tl O Tl O O Tl O", "tags": "11001100000011010001100001110101101101101100000100001011100001010101011112222112122221212122212121222122211211112112121221211112221211111111221211111111111111", "positions_angstrom": [[10.373, 4.813, 12.209], [3.484, 5.567, 10.693], [2.245, 6.961, 5.861], [9.739, 0.756, 5.074], [0.865, 1.641, 10.966], [7.201, 10.197, 9.987], [4.377, 3.445, 6.642], [8.325, 4.834, 6.422], [2.793, 5.748, 6.789], [3.972, 4.904, 6.01], [1.731, 2.239, 8.712], [9.006, 8.667, 5.402], [4.666, 8.682, 14.136], [4.168, 9.223, 12.652], [6.05, 4.673, 8.65], [7.943, 0.206, 11.395], [5.438, 9.182, 6.478], [8.047, 7.608, 6.199], [8.058, 1.578, 6.845], [2.992, 3.076, 11.165], [3.747, 8.047, 10.25], [2.16, 9.079, 7.611], [0.265, 2.458, 6.651], [9.608, 6.411, 8.433], [4.755, 3.789, 8.202], [6.696, 3.876, 9.883], [2.063, 9.921, 11.466], [0.616, 0.057, 10.92], [3.973, 8.956, 5.803], [9.144, 3.417, 10.32], [6.451, 1.424, 6.723], [7.34, 9.897, 12.611], [2.391, 5.044, 13.011], [10.213, 9.863, 7.281], [10.131, 4.65, 10.659], [1.033, 4.261, 9.992], [1.187, 9.284, 5.204], [5.555, 6.135, 9.2], [1.702, 5.024, 14.475], [9.506, 5.06, 7.535], [9.51, 6.02, 9.988], [3.473, 4.487, 11.91], [5.422, 9.258, 8.121], [1.712, 4.614, 7.261], [3.032, 2.526, 6.528], [6.487, 8.022, 6.072], [5.645, 2.652, 6.01], [4.009, 6.58, 9.57], [9.346, 2.083, 5.985], [3.34, 6.514, 8.102], [2.411, 8.58, 6.076], [6.914, 4.845, 7.269], [1.491, 3.534, 15.137], [8.411, 7.38, 7.808], [0.478, 9.631, 9.63], [9.584, 10.47, 11.498], [1.707, 2.803, 10.225], [0.404, 7.352, 8.205], [8.251, 6.157, 5.485], [1.647, 2.975, 7.283], [6.047, 0.08, 5.919], [3.606, 9.404, 11.148], [5.942, 1.275, 8.255], [7.696, 3.356, 11.049], [10.173, 9.781, 5.66], [5.779, 10.439, 9.2], [8.738, 3.546, 5.501], [4.551, 10.488, 10.315], [0.667, 8.96, 8.225], [7.481, 1.792, 11.47], [4.849, 4.181, 12.623], [5.739, 7.506, 13.861], [5.823, 5.636, 20.374], [2.219, 5.766, 22.489], [9.216, 5.76, 22.495], [0.467, 1.625, 22.198], [0.473, 8.35, 23.591], [7.473, 6.609, 19.698], [5.577, 10.783, 20.262], [7.47, 6.876, 22.211], [2.057, 3.983, 17.04], [7.47, 1.626, 22.204], [5.722, 7.206, 24.022], [0.452, 4.347, 22.007], [3.969, 3.097, 23.59], [3.638, 4.924, 17.8], [2.217, 1.957, 24.008], [7.89, 5.606, 18.093], [5.716, 4.394, 23.975], [2.094, 5.474, 20.327], [2.228, 9.65, 23.954], [3.986, 9.599, 22.002], [0.464, 3.098, 23.59], [8.563, 7.168, 13.159], [3.977, 8.352, 23.59], [8.492, 7.419, 16.005], [9.223, 9.647, 23.968], [7.375, 10.128, 17.833], [2.223, 7.21, 24.014], [2.211, 4.397, 23.957], [5.723, 11.012, 22.486], [0.592, 10.006, 19.826], [9.219, 1.952, 24.015], [3.972, 1.626, 22.196], [5.727, 9.648, 23.965], [3.776, 1.42, 18.806], [7.388, 9.928, 19.878], [5.722, 5.761, 22.498], [4.936, 1.335, 17.231], [9.285, 5.74, 16.708], [3.821, 7.087, 19.148], [5.567, 9.964, 16.915], [5.714, 1.952, 24.013], [0.451, 4.834, 17.913], [10.486, 7.296, 17.638], [7.466, 3.098, 23.597], [2.315, 10.917, 20.247], [9.218, 11.011, 22.488], [9.326, 5.951, 20.362], [9.226, 7.204, 24.019], [3.977, 4.348, 22.009], [10.58, 10.157, 17.936], [3.974, 6.874, 22.206], [4.206, 8.79, 19.996], [5.602, 9.863, 14.873], [4.387, 3.041, 19.635], [5.622, 7.965, 16.922], [9.21, 4.395, 23.973], [7.465, 4.345, 22.012], [2.221, 11.016, 22.482], [9.209, 10.826, 20.364], [0.469, 6.873, 22.205], [4.017, 4.951, 19.794], [0.286, 5.845, 14.633], [0.568, 6.48, 19.44], [1.399, 8.229, 19.826], [8.522, 4.575, 15.308], [8.591, 8.327, 19.276], [9.145, 8.923, 17.262], [6.137, 8.26, 19.988], [0.467, 9.597, 22.005], [7.475, 8.352, 23.597], [9.007, 5.339, 13.52], [7.476, 9.596, 22.007], [3.79, 7.067, 16.962], [8.965, 9.939, 15.536], [6.87, 7.382, 11.353], [3.966, 9.711, 18.278], [1.023, 8.415, 14.216], [7.641, 8.662, 14.343], [9.759, 1.62, 16.188], [5.088, 1.701, 13.072], [3.418, 8.371, 15.113], [5.582, 5.094, 14.757], [2.208, 2.246, 17.894], [7.689, 4.306, 12.344], [9.7, 3.202, 19.928], [2.675, 5.667, 15.616]]}, "run_times": ["melt and quench of 2 cells with the learned potential PET-MAD, 64 runs (158 atoms): 1,978 to 5,809 s each on 4 vCPUs (AMD EPYC, Intel Xeon).", "r²SCAN relaxation, 126 runs (158 atoms): 113 to 1,008 s each on 16 vCPUs (AMD EPYC, Intel Xeon).", "HSE06 single point, 3 runs (158 atoms): 393 to 486 s each on 16 vCPUs (AMD EPYC)."]}